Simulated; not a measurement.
{"formula": "MgScInSe3", "space_group": "Cmcm", "property": "refractive index and optical absorption", "method": {"name": "r²SCAN+rVV10 by independent particles, moved to HSE06's gap, without excitons, local fields, phonons or spin–orbit coupling", "program": "dft", "known_error": "In our tests on 54 crystals with direct gaps over 1.2 eV, it missed the refractive index measured below the gap by 3% on average, while Abbe numbers were about a quarter too high, and absorption near the edge was often only half the measured."}, "notes": ["Local fields would lower the index and the absorption most for light polarised perpendicular to its layers. In our tests on four layered semiconductors, that index less the one within the layers was 0.2 to 0.6 too high, so a large birefringence may be half the real one, and a small one many times too small or of the wrong sign.", "The onsets share the error of HSE06's gap. In our tests on 150 semiconductors to which it gave 1 to 4 eV, HSE06 missed the measured gap by 0.3 eV on average, and was up to about 1 eV too narrow in ionic ones.", "Coordinates of k are in the reciprocal axes of the conventional cell.", "The remaining notes are on the crystal's structure and ground state.", "The gap in r²SCAN+rVV10 is typically 20 to 30% too narrow, by our tests."], "values": {"refractive_index_at_long_wavelengths": 2.86, "electronic_permittivity": 8.17, "refractive_index_at_589_nm": 3.29, "refractive_index_at_589_nm_by_polarisation": {"along a": 3.27, "along b": 3.38, "along c": 3.23}, "birefringence_at_long_wavelengths": 0.063, "birefringence_at_589_nm": 0.15, "abbe_number": null, "onset_of_direct_absorption_at_1_per_μm_eV": 2.45, "onset_above_band_gap_eV": 0.56, "onset_of_direct_absorption_at_10_per_μm_eV": 2.75, "direct_absorption_at_589_nm_per_μm": 0, "efficiency_of_an_ideal_solar_cell_0.5_μm_thick_by_direct_absorption_percent": 10.0}, "structure": {"cell": {"a": 3.976, "b": 14.07, "c": 10.721}, "sites": [["Mg", "4c", 0, 0.4353, 0.25], ["Sc", "4a", 0, 0, 0], ["In", "4c", 0, 0.7221, 0.25], ["Se", "4c", 0, 0.0531, 0.25], ["Se", "8f", 0, 0.369, 0.0343]], "relaxed_in": "r²SCAN+rVV10", "starting_structure": "a calculated one from the Open Quantum Materials Database"}, "ground_state": {"method": "r²SCAN+rVV10", "program": "dft", "energy_above_hull_meV_per_atom": 120, "magnetic_order": "none"}, "notes_on_the_results": {"notes": ["Every transition is moved up by 0.41 eV, which makes the least direct gap 2.27 eV, as in HSE06. The band gap in HSE06 is 1.89 eV, and without phonons nothing is absorbed between the two.", "The transition across r²SCAN+rVV10's least direct gap, at the zone-boundary point k = (0, 1, 0), is weak: its Kane energy 2|p|²/m is 0.08 eV, as a mean over polarisations (0.00 along a, 0.24 along b and 0.00 along c). The first transition at that point whose mean Kane energy is 1 eV or more lies 0.29 eV higher.", "Some polarisation reaches 1 per μm at 2.43 eV, and at 2.66 eV all of them do, a spread of 0.22 eV. By axis, it is first reached at 2.66 eV along a, 2.43 eV along b and 2.46 eV along c.", "Up to 9 eV, the mean ε₂, smoothed by 0.1 eV, has peaks of 13 at 3.2 eV, 12 at 4.5 eV and 4.9 at 8.0 eV.", "The mean index rises by 0.6258 from 656 to 486 nm, for an Abbe number of 3.7, which doesn't count, since the crystal absorbs at or near those wavelengths.", "Sunlight (AM1.5G) offers 17.2 mA/cm² above the band gap of 1.89 eV, of which a film 500 nm thick on a mirror, with no reflection at its front, absorbs 7.0 by direct transitions. With only the radiative loss of a perfect absorber with that gap, a film's efficiency would be 10.0%. With so indirect a gap a real film also absorbs with a phonon's help, as silicon does, and could be far more efficient."]}, "run_times": {"this_property": ["HSE06 single point with band energies (12 atoms, 81 k-points, bands at 7 k-points): 32 s on 16 vCPUs (AMD EPYC).", "r²SCAN+rVV10 single point with independent-particle optics (12 atoms, 81 k-points, 147 bands, k·p interpolation between the k-points): 2.0 min on 4 vCPUs (Intel Xeon).", "r²SCAN+rVV10 single point with independent-particle optics (12 atoms, 81 k-points, 1 k-point for the optics, 32 empty bands): 43 s on 4 vCPUs (Intel Xeon).", "Together these used 19 vCPU-minutes."]}}